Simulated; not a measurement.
{"property": "core-level binding energies and their shifts (XPS)", "surface": "bare GaN(10-10)", "species": "Pt(MeCp)Me3 (trimethyl(methylcyclopentadienyl)platinum), adsorbed whole. 1 of its C is bonded to 1 Ga of the surface; its Pt is bonded to 1 N of the surface. Within the adsorbate 4 Pt–C bonds opened.", "structure_from": "r²SCAN+rVV10 in our DFT code relaxed it, after a search with a learned potential. It's the lowest structure found in which the adsorbate stays whole, but the search also met a lower product of a reaction. In that functional it lies at -1.73 eV from the clean slab and the free adsorbate.", "series": ["Core levels after adsorption of Pt(MeCp)Me3 on the bare nonpolar faces of hexagonal semiconductors, changing the compound"], "slab": "The slab was cut from the bulk crystal, with 4 bilayers and a bare, relaxed back. The lowest 2 are held. Here its cell has 48 Ga, 48 N, Pt, 9 C and 16 H in all, on 0.99 nm², which makes 1.01 of the added species per nm².", "definition": "A binding energy is the energy that takes one electron out of that atom's core shell, with the other electrons relaxed and the nuclei held, as in the main line of an X-ray photoelectron spectrum (XPS). It counts from the clean face's vacuum level, with the substrate's own lines held where they are on the clean face, as spectra are aligned in practice. A measured spectrum counts from the sample's Fermi level, and so lies several eV lower, so it's the distances between the lines here, the substrate's included, that compare with one. A shift is this line less the other, so that a positive one is a higher binding energy. Its initial-state part is the change in the depth of the shell's Kohn–Sham level without a hole, and its final-state part is the rest, which is negative where the hole is better screened. Satellites, multiplets and vibrations are left out.", "method": "Plane-wave PAW DFT in VASP 6.6.1, in r²SCAN, HSE06 and PBEsol, all on that one structure, with a cutoff of 450 eV, real-space projectors, Gaussian smearing of 0.05 eV, the Γ point, and the Coulomb kernel cut off across the vacuum. The PAW files are Ga_d, N_GW, Pt, C and H. Each energy is the difference of two self-consistent total energies, with and without the hole (ΔSCF). The hole is spherical and has no spin, and the rest of the core is frozen. The runs have no spin. The electron leaves the slab. Our own classical correction turns the thin slab, with a hole in every cell, into a thick solid with one hole. It treats the hole as a charge in a layered dielectric (after Komsa and Pasquarello, Phys. Rev. Lett. 110, 095505, 2013), whose permittivity is the slab's own answer to a field in r²SCAN. With a hole the bands' fillings are held, with few or no empty bands, so VASP's warnings of too few bands and of their order are expected. The energy is minimised until a step gains under 3 meV, or for at most 16 steps (twice, if those still gain over 30), in PBEsol from the ground state's orbitals, and then in each other functional from the last one's. That aims at the state which grows out of the ground state, though where the hole pulls an empty level down, electrons can drift into it. Charges are Bader's, from critic2, and count the hole's own. They're only a rough guide to a shift, since a hole makes its atom's basin swell, and the border between two atoms of one element moves easily. So a species' gain of Bader electrons overstates what the hole draws from the slab, most of all where its atom is bonded to the surface. A bond here is a distance within about 0.4 Å of the sum of two covalent radii.", "scale": "The calculation gives only differences, so each functional is made to match one measured line of each element, which no shift depends on: Pt 4f7/2 at 71.07 eV from the Fermi level in platinum (as given by NIST Technical Note 1289), with HSE06 made to match r²SCAN on Pt(MeCp)Me3 gas instead; C 1s at 290.84 eV in CH4 gas (as given by Wang and Chong, 2025); Ga 2p3/2 at 1116.4 eV from the Fermi level in gallium (as given by the X-Ray Data Booklet), with HSE06 made to match r²SCAN on GaMe3 gas instead; N 1s at 405.52 eV in NH3 gas (as given by Jana and Herbert, 2023). ", "known_errors": "Our lab check was on OH, water and small molecules on oxides, half of them on TiO₂. r²SCAN missed 14 measured shifts between two lines of one element in one sample by 0.30 eV on average, or 11% of their mean size (HSE06 by 0.31 eV and PBEsol by 0.29 eV), and by 1.1 at most, and had the right sign in 14 of the 14 of 0.2 eV or more. It missed 4 distances between lines of unlike elements by 0.34 eV on average, or 0.16% (HSE06 by 0.26 eV and PBEsol by 0.53 eV), and by 0.5 at most. That met our own marks. It had no case like this one, with such a species on this sort of substrate, so these values' errors may be larger. A transition metal's own line in a compound is less sure: r²SCAN missed 6 measured shifts of Ti, Cr, Fe and Co between gases by 0.45 eV on average, or 18% (HSE06 by 0.30 eV). The scale of Pt and Ga is set in a metallic crystal, and carries over to other materials less well. On such scales r²SCAN's binding energies of gases were off from measurements by -0.1 to +0.1 eV for Sn, -1.2 to -0.3 eV for Ti, -1.1 to -0.3 eV for Cr, +0.3 to +0.4 eV for Fe and +0.2 to +0.9 eV for Co (at most 0.3%), and no other element was tested. A distance between such a line and another element's has that error too, and shifts between like compounds should be surer. On the molecules by which we chose the PAW files, r²SCAN's shifts differed on average from those of all-electron PySCF, whose whole core relaxes, by 0.03 eV for Pt (2%; 3 molecules; 0.05 eV in the final-state part alone), 0.05 eV for C (1%; 10 molecules; 0.03 eV in the final-state part alone), 0.04 eV for Ga (2%; 4 molecules; 0.29 eV in the final-state part alone) and 0.04 eV for N (1%; 8 molecules; 0.02 eV in the final-state part alone). In tests on a few insulators and semiconductors, a line moved by 0.03 eV on average and 0.16 at most with the holes twice as far apart, at the same coverage (21 holes, in PBEsol); by 0.03 eV on average and 0.10 at most with a thicker slab (9 holes, in PBEsol); by 0.01 eV on average and 0.08 at most with a finer k-mesh (15 holes, in PBEsol); by 0.03 eV on average and 0.13 at most with a cutoff of 600 eV and exact projectors (9 holes, in r²SCAN). Between our thin slabs of one compound, the distance of the substrate's own lines from each other varies by up to about 0.4 eV (0.7 in SrTiO₃). No shift of a surface species from a free molecule was checked against measurements, and such a one also has the error of the face's vacuum level. The lines are for this coverage, and include the field of the species in the other cells. In three PBEsol tests outside metals, a quarter of the coverage moved a line by 0.14 to 0.37 eV, or 14 to 27% of the species' change to the vacuum level. A line also depends on its structure: bonds 0.02 Å shorter moved one molecule's Hf 4f by 0.22 eV.", "doubts_on_the_structure": ["It counts as whole, but has 4 Pt–C bonds stretched by over 18%, and so has gone part of the way to a reaction."], "substrate": {"about": "Its own lines are of a hole on one atom near the clean slab's middle, which is only 5 Å under its outermost atoms, moved by their initial-state shifts to the mean of that element's atoms there.", "binding_energy_eV": {"Ga 2p3/2": {"r²SCAN": 1121.56, "HSE06": 1121.52, "PBEsol": 1121.49}, "N 1s": {"r²SCAN": 401.79, "HSE06": 401.79, "PBEsol": 402.08}}, "electronic_permittivity_in_the_slab's_middle_in_r²SCAN": 5.9, "change_of_the_vacuum_level_from_the_clean_face's_in_r²SCAN_eV": -0.67}, "lines": [{"line": "Pt 4f7/2", "atom": "Pt1", "which_is": "Pt in Pt(MeCp)Me3, bonded to 4 C, and to N of the surface", "atoms_like_it_with_itself": 1, "bond_lengths_ang": {"C": [2.04, 2.04, 2.07, 2.38], "surface N": [2.39]}, "height_over_the_clean_face's_outermost_heavy_atom_ang": 2.0, "binding_energy_eV": {"r²SCAN": 78.67, "HSE06": 78.7, "PBEsol": 78.3}, "shifts": [{"from": "free Pt(MeCp)Me3's Pt bonded to 8 C", "eV": {"r²SCAN": -0.32, "HSE06": -0.3, "PBEsol": -0.41}, "initial-state_part_in_r²SCAN_eV": 1.01, "final-state_part_in_r²SCAN_eV": -1.33}], "in_r²SCAN": {"bader_charge_without_and_with_the_hole_e": [0.59, 0.56], "species'_gain_of_bader_electrons_with_the_hole": 0.34, "correction_for_the_hole's_images_already_included_eV": 3.6}}, {"line": "C 1s", "atom": "C2", "which_is": "C in Pt(MeCp)Me3, bonded to H and 2 C, and to Ga of the surface", "atoms_like_it_with_itself": 1, "bond_lengths_ang": {"H": [1.09], "C": [1.43, 1.48], "surface Ga": [2.08]}, "height_over_the_clean_face's_outermost_heavy_atom_ang": 1.9, "binding_energy_eV": {"r²SCAN": 289.03, "HSE06": 289.01, "PBEsol": 289.14}, "shifts": [{"from": "free Pt(MeCp)Me3's C bonded to H, 2 C and Pt (the one at 290.27 eV in r²SCAN, 1.41, 1.43 and 2.33 Å from its heavy neighbours)", "eV": {"r²SCAN": -1.24, "HSE06": -1.35, "PBEsol": -1.24}, "initial-state_part_in_r²SCAN_eV": -0.04, "final-state_part_in_r²SCAN_eV": -1.2}], "in_r²SCAN": {"bader_charge_without_and_with_the_hole_e": [-0.25, -1.26], "species'_gain_of_bader_electrons_with_the_hole": 0.29, "correction_for_the_hole's_images_already_included_eV": 3.57}}, {"line": "C 1s", "atom": "C3", "which_is": "C in Pt(MeCp)Me3, bonded to H, 2 C and Pt", "atoms_like_it_with_itself": 1, "bond_lengths_ang": {"H": [1.09], "C": [1.4, 1.48], "Pt": [2.38]}, "height_over_the_clean_face's_outermost_heavy_atom_ang": 2.0, "binding_energy_eV": {"r²SCAN": 289.1, "HSE06": 289.14, "PBEsol": 289.22}, "shifts": [{"from": "free Pt(MeCp)Me3's C bonded to H, 2 C and Pt (the one at 289.97 eV in r²SCAN, 1.43, 1.43 and 2.33 Å from its heavy neighbours)", "eV": {"r²SCAN": -0.87, "HSE06": -0.92, "PBEsol": -0.87}, "initial-state_part_in_r²SCAN_eV": 0.56, "final-state_part_in_r²SCAN_eV": -1.43}], "in_r²SCAN": {"bader_charge_without_and_with_the_hole_e": [-0.08, -1.22], "species'_gain_of_bader_electrons_with_the_hole": 0.23, "correction_for_the_hole's_images_already_included_eV": 3.59}}, {"line": "C 1s", "atom": "C4", "which_is": "C in Pt(MeCp)Me3, bonded to 3 H and Pt", "atoms_like_it_with_itself": 2, "bond_lengths_ang": {"H": [1.09, 1.09, 1.09], "Pt": [2.04]}, "height_over_the_clean_face's_outermost_heavy_atom_ang": 3.5, "binding_energy_eV": {"r²SCAN": 288.96, "HSE06": 288.96, "PBEsol": 288.99}, "shifts": [{"from": "free Pt(MeCp)Me3's C bonded to 3 H and Pt", "eV": {"r²SCAN": -0.32, "HSE06": -0.34, "PBEsol": -0.39}, "initial-state_part_in_r²SCAN_eV": 0.92, "final-state_part_in_r²SCAN_eV": -1.24}], "in_r²SCAN": {"bader_charge_without_and_with_the_hole_e": [-0.07, -1.02], "species'_gain_of_bader_electrons_with_the_hole": 0.33, "range_of_the_like_atoms'_initial-state_shifts_from_this_one_eV": [0.0, 0.17], "correction_for_the_hole's_images_already_included_eV": 3.72}}, {"line": "C 1s", "atom": "C5", "which_is": "C in Pt(MeCp)Me3, bonded to 3 H and Pt", "atoms_like_it_with_itself": 1, "bond_lengths_ang": {"H": [1.09, 1.1, 1.1], "Pt": [2.07]}, "height_over_the_clean_face's_outermost_heavy_atom_ang": 2.2, "binding_energy_eV": {"r²SCAN": 289.33, "HSE06": 289.38, "PBEsol": 289.35}, "shifts": [{"from": "free Pt(MeCp)Me3's C bonded to 3 H and Pt", "eV": {"r²SCAN": 0.06, "HSE06": 0.1, "PBEsol": -0.03}, "initial-state_part_in_r²SCAN_eV": 1.63, "final-state_part_in_r²SCAN_eV": -1.57}], "in_r²SCAN": {"bader_charge_without_and_with_the_hole_e": [-0.16, -1.05], "species'_gain_of_bader_electrons_with_the_hole": 0.2, "correction_for_the_hole's_images_already_included_eV": 3.56}}, {"line": "C 1s", "atom": "C6", "which_is": "C in Pt(MeCp)Me3, bonded to 3 C", "atoms_like_it_with_itself": 1, "bond_lengths_ang": {"C": [1.4, 1.41, 1.49]}, "height_over_the_clean_face's_outermost_heavy_atom_ang": 3.0, "binding_energy_eV": {"r²SCAN": 289.43, "HSE06": 289.51, "PBEsol": 289.5}, "shifts": [{"from": "free Pt(MeCp)Me3's C bonded to 3 C and Pt", "eV": {"r²SCAN": -1.1, "HSE06": -1.13, "PBEsol": -1.19}, "initial-state_part_in_r²SCAN_eV": 0.32, "final-state_part_in_r²SCAN_eV": -1.42}], "in_r²SCAN": {"bader_charge_without_and_with_the_hole_e": [-0.09, -1.21], "species'_gain_of_bader_electrons_with_the_hole": 0.27, "correction_for_the_hole's_images_already_included_eV": 3.6}}, {"line": "C 1s", "atom": "C7", "which_is": "C in Pt(MeCp)Me3, bonded to H and 2 C", "atoms_like_it_with_itself": 1, "bond_lengths_ang": {"H": [1.08], "C": [1.38, 1.41]}, "height_over_the_clean_face's_outermost_heavy_atom_ang": 3.6, "binding_energy_eV": {"r²SCAN": 289.04, "HSE06": 289.05, "PBEsol": 289.1}, "shifts": [{"from": "free Pt(MeCp)Me3's C bonded to H, 2 C and Pt (the one at 290.01 eV in r²SCAN, 1.42, 1.43 and 2.33 Å from its heavy neighbours)", "eV": {"r²SCAN": -0.97, "HSE06": -1.05, "PBEsol": -1.04}, "initial-state_part_in_r²SCAN_eV": 0.12, "final-state_part_in_r²SCAN_eV": -1.09}], "in_r²SCAN": {"bader_charge_without_and_with_the_hole_e": [-0.08, -1.25], "species'_gain_of_bader_electrons_with_the_hole": 0.24, "correction_for_the_hole's_images_already_included_eV": 3.71}}, {"line": "C 1s", "atom": "C8", "which_is": "C in Pt(MeCp)Me3, bonded to H and 2 C", "atoms_like_it_with_itself": 1, "bond_lengths_ang": {"H": [1.08], "C": [1.38, 1.43]}, "height_over_the_clean_face's_outermost_heavy_atom_ang": 3.0, "binding_energy_eV": {"r²SCAN": 289.15, "HSE06": 289.22, "PBEsol": 289.19}, "shifts": [{"from": "free Pt(MeCp)Me3's C bonded to H, 2 C and Pt (the one at 290.20 eV in r²SCAN, 1.41, 1.43 and 2.33 Å from its heavy neighbours)", "eV": {"r²SCAN": -1.05, "HSE06": -1.07, "PBEsol": -1.12}, "initial-state_part_in_r²SCAN_eV": 0.4, "final-state_part_in_r²SCAN_eV": -1.45}], "in_r²SCAN": {"bader_charge_without_and_with_the_hole_e": [-0.03, -1.2], "species'_gain_of_bader_electrons_with_the_hole": 0.26, "correction_for_the_hole's_images_already_included_eV": 3.64}}, {"line": "C 1s", "atom": "C9", "which_is": "C in Pt(MeCp)Me3, bonded to 3 H and C", "atoms_like_it_with_itself": 1, "bond_lengths_ang": {"H": [1.09, 1.09, 1.1], "C": [1.49]}, "height_over_the_clean_face's_outermost_heavy_atom_ang": 3.2, "binding_energy_eV": {"r²SCAN": 290.1, "HSE06": 290.1, "PBEsol": 290.04}, "shifts": [{"from": "free Pt(MeCp)Me3's C bonded to 3 H and C", "eV": {"r²SCAN": -0.71, "HSE06": -0.73, "PBEsol": -0.77}, "initial-state_part_in_r²SCAN_eV": 0.55, "final-state_part_in_r²SCAN_eV": -1.26}], "in_r²SCAN": {"bader_charge_without_and_with_the_hole_e": [-0.01, -1.16], "species'_gain_of_bader_electrons_with_the_hole": 0.18, "correction_for_the_hole's_images_already_included_eV": 3.74}}, {"line": "Ga 2p3/2", "atom": "Ga10", "which_is": "surface Ga bonded to 3 N, and to C of the species", "atoms_like_it_with_itself": 1, "bond_lengths_ang": {"N": [1.85, 1.98, 1.99], "species C": [2.08]}, "height_over_the_clean_face's_outermost_heavy_atom_ang": 0.1, "binding_energy_eV": {"r²SCAN": 1121.37, "HSE06": 1121.32, "PBEsol": 1121.31}, "shifts": [{"from": "the substrate's own line", "eV": {"r²SCAN": -0.19, "HSE06": -0.19, "PBEsol": -0.18}, "initial-state_part_in_r²SCAN_eV": -0.1, "final-state_part_in_r²SCAN_eV": -0.09}], "in_r²SCAN": {"bader_charge_without_and_with_the_hole_e": [1.54, 1.81], "correction_for_the_hole's_images_already_included_eV": 3.37}}, {"line": "N 1s", "atom": "N11", "which_is": "surface N bonded to 3 Ga, and to Pt of the species", "atoms_like_it_with_itself": 1, "bond_lengths_ang": {"Ga": [1.84, 1.94, 1.94], "species Pt": [2.39]}, "height_over_the_clean_face's_outermost_heavy_atom_ang": 0.0, "binding_energy_eV": {"r²SCAN": 401.48, "HSE06": 401.52, "PBEsol": 401.79}, "shifts": [{"from": "the substrate's own line", "eV": {"r²SCAN": -0.31, "HSE06": -0.27, "PBEsol": -0.29}, "initial-state_part_in_r²SCAN_eV": -0.18, "final-state_part_in_r²SCAN_eV": -0.13}], "in_r²SCAN": {"bader_charge_without_and_with_the_hole_e": [-1.52, -1.3], "correction_for_the_hole's_images_already_included_eV": 3.35}}], "agreement_of_the_functionals": {"shifts_whose_sign_they_agree_on": 10, "shifts_whose_sign_they_disagree_on": 0, "other_shifts_within_0.1_eV_of_zero_in_one_or_more": 1, "their_mean_span": "0.07 eV, or 11% of the shifts' mean size"}, "clean_face's_top_atoms'_binding_energies_in_r²SCAN_eV": ["N bonded to 3 Ga, 0.0 Å deep: 400.98", "Ga bonded to 3 N, 0.3 Å deep: 1122.21", "Ga bonded to 4 N, 0.8 Å deep: 1121.22", "N bonded to 4 Ga, 0.9 Å deep: 402.21"], "structure": {"about": "In Å, with z along the outward normal. The atoms with lines are numbered, and the rest of the species and the slab's nearest atoms follow.", "cell_ang": [[10.845, 0.0, 0.0], [-4.937, 9.095, 0.0], [0.0, 0.0, 24.0]], "atoms": ["Pt1 0.00 0.00 0.00", "C2 -0.07 3.06 -0.03", "C3 -1.17 2.07 0.06", "C4 1.15 0.64 1.56", "C5 1.08 -1.76 0.19", "C6 -2.08 2.52 1.03", "C7 -1.54 3.68 1.63", "C8 -0.33 3.98 1.04", "C9 -3.43 1.97 1.27", "Ga10 -0.25 3.93 -1.92", "N11 -1.32 -0.51 -1.93", "H -1.53 1.41 -0.73", "H -3.62 1.81 2.34", "H -3.57 1.01 0.76", "H -4.20 2.66 0.90", "H -2.02 4.25 2.42", "H 0.34 4.78 1.33", "H 0.96 2.71 -0.17", "C -1.31 -0.80 1.34", "H -1.50 -0.08 2.13", "H -0.92 -1.72 1.77", "H -2.23 -1.01 0.79", "H 0.67 1.51 2.01", "H 2.13 0.93 1.16", "H 1.28 -0.14 2.31", "H 1.19 -1.97 1.26", "H 0.62 -2.66 -0.24", "H 2.11 -1.72 -0.20", "Ga -0.50 -2.13 -2.26", "N -1.10 5.57 -1.99", "Ga -3.08 -0.72 -2.72", "Ga -0.30 0.82 -2.90", "N 1.53 4.00 -2.81", "N -1.22 2.52 -2.93", "Ga 2.25 -0.64 -2.25", "Ga -2.98 2.48 -2.21", "N 1.34 0.92 -1.88", "N 1.24 -2.06 -2.95", "Ga 2.45 2.30 -2.70", "N -3.87 4.05 -1.98", "Ga -2.75 5.32 -2.82", "Ga 0.02 6.83 -2.77", "N -2.78 -1.26 -4.66", "N 0.00 0.23 -4.74", "N -4.00 0.99 -2.82", "Ga 1.22 4.58 -4.70", "N -1.56 -3.57 -2.85", "Ga -3.35 -3.63 -2.22", "Ga -1.54 3.10 -4.75", "N -4.18 -2.03 -1.94", "N 4.04 -0.54 -2.85"]}, "run_times": ["the ground state of a slab in VASP, in PBEsol and then r²SCAN and then HSE06, with its answer to a field (122 atoms): 1,463 s on 16 vCPUs (Intel Xeon).", "a core hole of a slab in VASP, in PBEsol and then r²SCAN and then HSE06, 11 runs (122 atoms): 1,083 to 1,867 s each on 16 vCPUs (AMD EPYC, Intel Xeon)."]}